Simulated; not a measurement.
{"formula": "Ta2Co3Ni2", "space_group": "C2/m", "property": "magnetic ground state among collinear orders", "method": {"name": "r²SCAN", "program": "dft", "known_error": "On metals of V to Ni other than oxides and halides in our tests, it told rightly whether a magnet has a net moment or is an antiferromagnet in 82 of 96, made strong magnets' net moments 14% too large on average, and gave moments to 13 of 22 that have no magnetic order. Its competing phases and elements may have used any of our builds. Put on one zero, their energies agreed within 0.13 meV per atom in nine of ten, but about one magnetic run in fifty ended in another state."}, "notes": ["The moments are spins alone, and a site's is that within a sphere whose radius is about 0.4 of its atom's shortest bond.", "A label such as Co1 counts that element's sites, in the structure's order.", "The values with spin–orbit coupling rest on a further run, with no atom moved and the spins started along c. All the others leave it out.", "Moments that are too large can reverse the polarisation's sign, as they do in iron.", "r²SCAN puts the magnetic metals Cr, Fe and Co too low in energy beside many of their compounds, so one that has been made can seem unstable, most of all where that element is among its competing phases.", "In our tests r²SCAN made most magnetic metals' net moments too large, a few by over half. A weak moment can be several times too large, and even a large one may not be real."], "caution": "Some of these results are doubtful; see the notes after them.", "structure": {"cell": {"a": 8.221, "b": 3.582, "c": 6.001, "beta": 99.15}, "sites": [["Ta", "4i", 0.4155, 0, 0.2708], ["Co", "2a", 0, 0, 0], ["Co", "4i", 0.2959, 0, 0.8574], ["Ni", "4i", 0.1422, 0, 0.4318]], "relaxed_in": "r²SCAN", "starting_structure": "a calculated one from the Alexandria database"}, "values": {"magnetic_order": "ferromagnetic", "kind_of_order_is_decided_in_this_method": true, "net_moment_μB_per_formula_unit": 2.91, "magnetisation_T": 0.39, "site_moments_μB": {"Ta": -0.17, "Co1": 1.53, "Co2": 1.05, "Ni": 0.04}, "spin_polarisation_at_fermi_level_percent": -33, "with_spin_orbit": {"sizes_of_spin_moments_μB": {"Ta": 0.17, "Co": {"from": 1.04, "to": 1.52}}, "net_spin_moment_μB_per_formula_unit": 2.87}, "without_it_on_the_same_k_points": {"sizes_of_spin_moments_μB": {"Ta": 0.18, "Co": {"from": 1.05, "to": 1.52}}, "net_spin_moment_μB_per_formula_unit": 2.87}, "list_of_orders": [{"order": "parallel spins", "energy_meV_per_magnetic_atom": 0}, {"order": "spins opposed in none of the Co1–Co2 pairs at 2.51 Å, all of the Co2–Co2 pairs at 2.67 Å, none at 4.60 Å and none of the Co1–Co2 pairs at 5.33 Å", "energy_meV_per_magnetic_atom": 16.9}, {"order": "spins opposed in none of the Co1–Co2 pairs at 2.51 Å, none of the Co2–Co2 pairs at 2.67 Å, all at 4.60 Å and all of the Co1–Co2 pairs at 5.33 Å", "energy_meV_per_magnetic_atom": 24}]}, "ground_state": {"method": "r²SCAN", "program": "dft", "energy_above_hull_meV_per_atom": 75}, "notes_on_the_results": {"notes": ["By their coarse meshes of k-points, the list's energies can be several meV off.", "The polarisation is averaged over about 0.1 eV, and is negative since it favours the minority spin.", "This is the lowest state found from 14 collinear starts. The list's distances and energies, per Co, are from rougher runs with fewer k-points, on the structure relaxed from parallel spins. With the two compared states relaxed and with the full k-points, the best other state lies 7.9 meV per Co higher. The list leaves out further states, from +32 up."]}}